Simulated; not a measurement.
{"material": "In(101) on SiO₂(101) (α-cristobalite structure)", "family": "metal films on oxides and halides", "design": {"metal": "In(101)", "substrate": "cristobalite-SiO2(101)"}, "interface": "In(101) on SiO₂(101) (α-cristobalite structure)", "metal_structure": "body-centred tetragonal", "model": "A clean film on a clean face, at 0 K. It is strained to a common cell with at least six of its atoms to a layer, and never to a smaller one or a multiple of that, even where the two lattices match, so it usually meets the face at many different sites. The work of adhesion is the work to part them, or twice the metal's surface energy if that is less. The contact angle follows from it by the Young–Dupré equation.", "method": "r²SCAN+rVV10 with PAW, in the DFT code. The learned potential PET-MAD searched for the face's reconstruction and the film's placing, and DFT relaxed the lowest that it found, with the ceramic's lower half held and the film's outer layers rigid. There is no dipole correction. The search had left different reconstructions on the slab's top and its underside, and the film was laid on each. The first is the top's, and the second is the underside's, copied to the top. The work is counted from the more stable interface, which is the second, to the lower of the two bare slabs and of the two free films. The structures, the distances and the work before the sides relax are that interface's. The ceramic's surface energy is that of a slab with the lower of those two reconstructions on both sides, by r²SCAN+rVV10, with its own PAW datasets and a smooth cutoff centred on 540 eV. Each material's crystal, the ceramic's surface energy and the metal's were calculated once beforehand, and aren't among this design's timed runs. The crystals are from the DFT code, and a surface energy whose method isn't given above is from the DFT code.", "check_against_measurements": {"summary": "The work of adhesion was compared with published wetting, mostly read at second hand (Harding 1970, Ogino 1973, Li 1992, Gladkikh 2015, and others). Nearly all is of liquid drops, whose works were divided by 0.78, the median ratio of the liquids' measured tensions to the calculated surface energies. On 46 pairs, changes were 0.73 J/m² off, against 0.84 for predicting none, but changes of substrate alone were no better than predicting none, and Fe, Co and Ni on silica came out about 1 J/m² too low. So the least change is supported only for a change of metal. A single contact angle, fitted to all pairs, does better, at 0.60. Pairs that reacted in the laboratory were left out, though some are allowed here, such as Ti on MgO. The angle was not scored, and the height and the barrier are unchecked. Three pairs that were found later, on Y₂O₃ and BaTiO₃, were missed by 0.4 to 0.6 J/m², and leave those figures nearly as they are. Only 16 of the listed crystals were compared, so the rest are unchecked, as are films of Sb, Bi and compounds.", "properties": {"work of adhesion": {"bar": "missed, with an error in a change of 0.73 J/m² where at most 0.45 was allowed, and 73% of signs right where 80% were needed", "least_change_taken_as_resolved": "0.8 J/m²"}}, "failed": {"a work of adhesion's change between two substrates": "an error in a change of 0.68 J/m², against a bar of 0.45 and 0.60 for predicting no change"}}, "caution": "Some of these results are doubtful; see the notes after them.", "work_of_adhesion_J_per_m2": null, "work_to_part_J_per_m2": null, "work_to_part_before_sides_relax_J_per_m2": null, "work_to_part_by_PET_MAD_J_per_m2": null, "given_back_as_sides_relax_J_per_m2": null, "contact_angle_degrees": null, "metal_surface_energy_J_per_m2": 0.52, "ceramic_surface_energy_mean_of_both_faces_J_per_m2": 0.78, "first_layer_above_highest_ceramic_atom_angstrom": null, "first_layer_to_nearest_ceramic_atom": null, "in_the_top_angstrom_of_a_cell_of_the_bare_face": "1 O, for the reconstruction under the film", "area_angstrom2": 81.6, "film_principal_strains": [-0.0005, -0.0445], "angle_as_laid_between_film_shortest_in_plane_bond_and_face_shortest_repeat_degrees": 59.6, "k_mesh": [3, 3, 1], "electron_barrier_with_HSE06_edges_eV": null, "ceramic_HSE06_gap_on_its_mesh_eV": 7.63, "barrier_range_over_the_middle_atoms_eV": null, "barrier_definition": "The bulk's HSE06 conduction edge, lined up on the electrostatic potential at the slab's middle atoms, less the slab's r²SCAN+rVV10 Fermi level. The range is the span of those atoms' line-ups. That span is between single sites of a thin, relaxed slab, and isn't the mean's error. In 173 test designs the innermost atoms alone moved the mean by at most about 0.25 eV.", "crystals": ["SiO₂ is indexed in P41212, with a = 4.897 Å, c = 6.746 Å, as DFT relaxed it. It started from the Crystallography Open Database's entry 9009686, which PET-MAD relaxed first."], "structure_relaxed_by_PET_MAD": {"cell_angstrom": [[-8.336, 4.897, 0.0], [-8.336, -4.897, 0.0], [0.0, 0.0, 37.88]], "elements": ["O", "O", "O", "O", "Si", "Si", "O", "O", "Si", "Si", "O", "O", "O", "O", "Si", "Si", "O", "O", "Si", "Si", "O", "O", "O", "O", "O", "O", "O", "O", "Si", "Si", "O", "O", "Si", "Si", "O", "O", "O", "O", "Si", "Si", "O", "O", "Si", "Si", "O", "O", "O", "O", "O", "O", "O", "O", "Si", "Si", "O", "O", "Si", "Si", "O", "O", "O", "O", "Si", "Si", "O", "O", "Si", "Si", "O", "O", "O", "O", "O", "O", "O", "O", "Si", "Si", "O", "O", "Si", "Si", "O", "O", "O", "O", "Si", "Si", "O", "O", "Si", "Si", "O", "O", "O", "O", "In", "In", "In", "In", "In", "In", "In", "In", "In", "In", "In", "In", "In", "In", "In", "In", "In", "In", "In", "In", "In", "In", "In", "In", "In", "In", "In", "In", "In", "In", "In", "In", "In", "In", "In", "In"], "positions_angstrom": [[-5.527, 2.805, 5.5], [-5.527, -2.092, 5.5], [-7.74, -3.398, 6.55], [-7.74, 1.498, 6.55], [-8.752, -3.938, 7.697], [-8.752, 0.959, 7.697], [-9.18, -0.573, 7.425], [-9.18, 4.324, 7.425], [-13.265, -1.136, 6.72], [-4.929, -1.136, 6.72], [-5.401, 0.38, 6.678], [-13.737, 0.38, 6.678], [-5.673, 2.808, 7.857], [-5.673, -2.089, 7.857], [-6.161, 1.785, 6.639], [-6.161, -3.112, 6.639], [-10.084, -3.034, 7.692], [-10.084, 1.863, 7.692], [-10.458, -1.474, 7.845], [-10.458, 3.423, 7.845], [-11.669, -1.141, 6.838], [-3.333, -1.141, 6.838], [-7.99, 1.087, 9.103], [-7.99, -3.81, 9.103], [-10.878, -1.165, 9.364], [-2.543, -1.165, 9.364], [-5.753, 1.016, 10.438], [-14.089, 1.016, 10.438], [-7.338, 0.741, 10.53], [-7.338, -4.156, 10.53], [-7.6, 4.087, 10.88], [-7.6, -0.81, 10.88], [-11.242, -1.03, 10.928], [-2.906, -1.03, 10.928], [-3.278, 0.513, 11.217], [-11.613, 0.513, 11.217], [-12.52, -1.937, 11.312], [-4.184, -1.937, 11.312], [-4.594, 1.408, 11.488], [-12.93, 1.408, 11.488], [-8.035, 1.65, 11.67], [-8.035, -3.246, 11.67], [-8.396, -1.706, 11.965], [-8.396, 3.191, 11.965], [-9.984, -1.459, 11.833], [-9.984, 3.438, 11.833], [-5.131, 1.154, 12.999], [-13.457, 1.151, 13.004], [-7.958, 3.581, 13.473], [-7.965, -1.317, 13.475], [-3.057, 1.075, 14.625], [-11.378, 1.014, 14.63], [-4.638, 0.793, 14.48], [-12.968, 0.78, 14.485], [-13.3, -0.766, 14.819], [-4.932, -0.762, 14.806], [-8.46, -1.024, 14.976], [-8.481, 3.872, 14.964], [-8.882, -4.372, 15.164], [-8.859, 0.528, 15.183], [-9.755, -1.909, 15.375], [-9.779, 2.98, 15.334], [-10.145, -3.459, 15.565], [-10.139, 1.426, 15.56], [-5.45, 1.669, 15.575], [-13.743, 1.678, 15.587], [-5.71, 3.22, 15.917], [-5.672, -1.665, 15.916], [-7.287, 3.518, 15.995], [-7.249, -1.381, 15.981], [-2.201, 1.222, 17.127], [-10.516, 1.252, 17.133], [-13.451, -1.355, 17.391], [-5.062, -1.319, 17.376], [-9.764, -3.567, 19.664], [-9.779, 1.287, 19.679], [-2.629, 0.962, 18.639], [-10.978, 0.965, 18.633], [-11.357, -0.588, 18.829], [-3.003, -0.587, 18.877], [-15.279, -0.749, 19.731], [-6.95, -0.757, 19.949], [-7.557, 0.088, 18.663], [-15.706, 0.46, 18.685], [-7.648, 2.737, 19.445], [-7.672, -2.163, 20.252], [-8.184, 1.247, 19.658], [-8.187, -3.633, 19.878], [-3.907, 1.866, 19.059], [-12.25, 1.872, 19.051], [-12.675, -1.504, 18.779], [-4.334, -1.49, 18.783], [-13.708, -0.998, 19.944], [-5.368, -0.996, 19.948], [-7.499, 0.453, 20.977], [-16.021, 0.093, 20.979], [-21.383, -0.523, 23.934], [-18.531, -2.136, 23.98], [-18.69, 1.173, 23.99], [-24.191, 1.02, 23.538], [-15.907, -0.404, 23.552], [-24.217, -2.132, 24.057], [-21.542, 2.772, 23.883], [-21.417, -3.752, 23.962], [-27.017, -0.5, 24.006], [-22.356, 1.172, 26.655], [-19.551, -0.45, 26.699], [-19.573, 2.806, 26.712], [-16.742, -2.093, 26.665], [-16.761, 1.134, 26.703], [-25.092, -0.422, 26.701], [-14.025, -0.474, 26.662], [-22.315, -2.088, 26.702], [-19.551, -3.716, 26.705], [-22.378, 1.117, 29.68], [-19.599, -0.515, 29.68], [-19.599, 2.75, 29.68], [-16.82, -2.147, 29.68], [-16.82, 1.117, 29.68], [-25.156, -0.515, 29.68], [-14.042, -0.515, 29.68], [-22.378, -2.147, 29.68], [-19.599, -3.78, 29.68], [-20.435, 1.276, 32.38], [-17.656, -0.356, 32.38], [-17.656, 2.908, 32.38], [-23.214, 2.908, 32.38], [-14.878, 1.276, 32.38], [-23.214, -0.356, 32.38], [-20.435, 4.54, 32.38], [-20.435, -1.989, 32.38], [-25.992, 1.276, 32.38]]}, "structure_relaxed_by_DFT": {"cell_angstrom": [[-8.336, 4.897, 0.0], [-8.336, -4.897, 0.0], [0.0, 0.0, 37.88]], "elements": ["O", "O", "O", "O", "Si", "Si", "O", "O", "Si", "Si", "O", "O", "O", "O", "Si", "Si", "O", "O", "Si", "Si", "O", "O", "O", "O", "O", "O", "O", "O", "Si", "Si", "O", "O", "Si", "Si", "O", "O", "O", "O", "Si", "Si", "O", "O", "Si", "Si", "O", "O", "O", "O", "O", "O", "O", "O", "Si", "Si", "O", "O", "Si", "Si", "O", "O", "O", "O", "Si", "Si", "O", "O", "Si", "Si", "O", "O", "O", "O", "O", "O", "O", "O", "Si", "Si", "O", "O", "Si", "Si", "O", "O", "O", "O", "Si", "Si", "O", "O", "Si", "Si", "O", "O", "O", "O", "In", "In", "In", "In", "In", "In", "In", "In", "In", "In", "In", "In", "In", "In", "In", "In", "In", "In", "In", "In", "In", "In", "In", "In", "In", "In", "In", "In", "In", "In", "In", "In", "In", "In", "In", "In"], "positions_angstrom": [[-5.527, 2.805, 5.5], [-5.527, -2.092, 5.5], [-7.74, -3.398, 6.55], [-7.74, 1.498, 6.55], [-8.752, -3.938, 7.697], [-8.752, 0.959, 7.697], [-9.18, -0.573, 7.425], [-9.18, 4.324, 7.425], [-13.265, -1.136, 6.72], [-4.929, -1.136, 6.72], [-5.401, 0.38, 6.678], [-13.737, 0.38, 6.678], [-5.673, 2.808, 7.857], [-5.673, -2.089, 7.857], [-6.161, 1.785, 6.639], [-6.161, -3.112, 6.639], [-10.084, -3.034, 7.692], [-10.084, 1.863, 7.692], [-10.458, -1.474, 7.845], [-10.458, 3.423, 7.845], [-11.669, -1.141, 6.838], [-3.333, -1.141, 6.838], [-7.99, 1.087, 9.103], [-7.99, -3.81, 9.103], [-10.878, -1.165, 9.364], [-2.543, -1.165, 9.364], [-5.753, 1.016, 10.438], [-14.089, 1.016, 10.438], [-7.338, 0.741, 10.53], [-7.338, -4.156, 10.53], [-7.6, 4.087, 10.88], [-7.6, -0.81, 10.88], [-11.242, -1.03, 10.928], [-2.906, -1.03, 10.928], [-3.278, 0.513, 11.217], [-11.613, 0.513, 11.217], [-12.52, -1.937, 11.312], [-4.184, -1.937, 11.312], [-4.594, 1.408, 11.488], [-12.93, 1.408, 11.488], [-8.035, 1.65, 11.67], [-8.035, -3.246, 11.67], [-8.396, -1.706, 11.965], [-8.396, 3.191, 11.965], [-9.984, -1.459, 11.833], [-9.984, 3.438, 11.833], [-5.143, 1.153, 12.986], [-13.468, 1.149, 12.99], [-7.95, 3.577, 13.463], [-7.956, -1.32, 13.464], [-3.056, 1.04, 14.579], [-11.37, 1.017, 14.578], [-4.644, 0.774, 14.472], [-12.962, 0.767, 14.473], [-13.294, -0.784, 14.771], [-4.967, -0.78, 14.763], [-8.465, -1.045, 14.973], [-8.47, 3.861, 14.967], [-8.884, -4.384, 15.138], [-8.862, 0.509, 15.156], [-9.77, -1.932, 15.329], [-9.764, 2.96, 15.322], [-10.158, -3.483, 15.548], [-10.143, 1.408, 15.55], [-5.435, 1.662, 15.565], [-13.738, 1.66, 15.57], [-5.682, 3.22, 15.911], [-5.673, -1.682, 15.908], [-7.263, 3.514, 15.977], [-7.258, -1.418, 15.968], [-2.234, 1.198, 17.087], [-10.551, 1.212, 17.094], [-13.385, -1.329, 17.345], [-5.031, -1.316, 17.332], [-9.756, -3.553, 19.604], [-9.762, 1.332, 19.622], [-2.636, 0.951, 18.626], [-10.973, 0.956, 18.627], [-11.33, -0.603, 18.826], [-3.0, -0.602, 18.845], [-15.287, -0.736, 19.72], [-6.969, -0.742, 19.943], [-7.572, 0.082, 18.627], [-15.697, 0.475, 18.656], [-7.614, 2.74, 19.364], [-7.678, -2.157, 20.216], [-8.162, 1.259, 19.637], [-8.181, -3.635, 19.869], [-3.923, 1.854, 19.009], [-12.263, 1.857, 18.998], [-12.664, -1.501, 18.775], [-4.339, -1.498, 18.77], [-13.708, -0.98, 19.902], [-5.384, -0.996, 19.898], [-7.496, 0.474, 20.944], [-16.045, 0.084, 20.947], [-21.46, -0.517, 23.764], [-18.698, -2.141, 23.752], [-18.721, 1.139, 23.757], [-24.25, 1.13, 23.887], [-15.94, -0.49, 23.878], [-24.258, -2.131, 23.908], [-21.488, 2.767, 23.752], [-21.482, -3.769, 23.782], [-27.049, -0.502, 23.735], [-22.321, 1.184, 26.608], [-19.55, -0.454, 26.569], [-19.55, 2.808, 26.555], [-16.788, -2.083, 26.638], [-16.777, 1.181, 26.64], [-25.112, -0.451, 26.63], [-13.98, -0.458, 26.616], [-22.3, -2.088, 26.612], [-19.542, -3.73, 26.565], [-22.368, 1.114, 29.606], [-19.59, -0.519, 29.606], [-19.59, 2.746, 29.606], [-16.811, -2.151, 29.606], [-16.811, 1.114, 29.606], [-25.147, -0.519, 29.606], [-14.032, -0.519, 29.606], [-22.368, -2.151, 29.606], [-19.59, -3.783, 29.606], [-20.426, 1.272, 32.305], [-17.647, -0.36, 32.305], [-17.647, 2.904, 32.305], [-23.204, 2.904, 32.305], [-14.869, 1.272, 32.305], [-23.204, -0.36, 32.305], [-20.426, 4.537, 32.305], [-20.426, -1.992, 32.305], [-25.983, 1.272, 32.305]]}, "notes_on_the_results": {"warnings": ["The face's reconstructions come from short searches, so the film or the bare face may prefer yet another.", "The film lies far from the ceramic, and its relaxation tested each atom's force but not the net pull on the film. So it may lie a little high."], "why_null": "Values of work_of_adhesion_J_per_m2, work_to_part_J_per_m2, work_to_part_before_sides_relax_J_per_m2, work_to_part_by_PET_MAD_J_per_m2, given_back_as_sides_relax_J_per_m2, contact_angle_degrees, first_layer_above_highest_ceramic_atom_angstrom, first_layer_to_nearest_ceramic_atom, electron_barrier_with_HSE06_edges_eV and barrier_range_over_the_middle_atoms_eV that aren't known to be sound are left out."}, "run_times": ["search of a film's placings with PET-MAD (132 atoms): 85 s on 16 vCPUs (AMD EPYC).", "r²SCAN+rVV10 relaxation of a slab, 5 runs (36 to 132 atoms): 33 to 160 s each on 16 vCPUs (AMD EPYC).", "r²SCAN+rVV10 single point of a bare slab, 2 runs (96 atoms): 37 to 67 s each on 16 vCPUs (AMD EPYC, Intel Xeon).", "r²SCAN+rVV10 single point of a bare film in the DFT code, 2 runs (36 atoms): 24 to 29 s each on 16 vCPUs (AMD EPYC, Intel Xeon).", "r²SCAN+rVV10 single point of a joined cell, 2 runs (132 atoms): 58 to 60 s each on 16 vCPUs (AMD EPYC).", "r²SCAN+rVV10 single point of a crystal (12 atoms): 40 s on 16 vCPUs (Intel Xeon).", "HSE06 single point of a crystal (12 atoms): 16 s on 16 vCPUs (Intel Xeon).", "search of a film's placings with PET-MAD (132 atoms): 175 s on 16 vCPUs (AMD EPYC).", "r²SCAN+rVV10 relaxation of a joined cell (132 atoms): 784 s on 16 vCPUs (AMD EPYC).", "r²SCAN+rVV10 relaxation of a bare slab, 2 runs (96 atoms): 174 to 247 s each on 16 vCPUs (Intel Xeon).", "r²SCAN+rVV10 relaxation of a bare film in the DFT code, 2 runs (36 atoms): 133 to 164 s each on 16 vCPUs (Intel Xeon)."]}